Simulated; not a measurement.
{"formula": "Ba2CrO4", "space_group": "P2_1/c", "property": "magnetic ordering temperature, exchange couplings and magnons", "method": {"name": "r²SCAN+U (U = 1 eV on Cr) fit to collinear orders' energies, with a classical Monte Carlo", "program": "The DFT code and UppASD 6.0.2", "known_error": "On oxides and fluorides with a U it was mostly too low, and came within a quarter of the measured ordering temperature for 7 of 9 in our first test but only 1 of 11 in a second, where it gave 0.1 to 2 times the measured one, and it was far too high for a ferromagnetic iodide."}, "notes": ["These values belong to the calculated collinear order, which may well not be the real one, and another order would have others.", "The couplings are from the energies of collinear orders, with the relaxed crystal held. 21 runs were made, in cells of up to 56 atoms. The k-meshes have 12 to 24 points.", "The model leaves out anisotropy, which can hold a collinear order against a small gain.", "The Curie–Weiss temperature is much rougher than an ordering temperature, and can have the wrong sign where couplings compete.", "A coupling's neighbours are the number of such pairs that an atom of its first site has, on average.", "With the same couplings, quantum spins S would have mean-field and Curie–Weiss temperatures (S + 1)/S times as large as these classical ones.", "With a U the couplings and magnons may still be too strong. Classical spins order too low, which can hide that in the temperature.", "The remaining notes are on the crystal's structure and ground state.", "In our tests on oxides, the gap in r²SCAN with a U missed measured ones by 0.5 eV on average, and was about as often too wide as too narrow.", "r²SCAN+U can choose the wrong magnetic order, or give one to a crystal that really has none."], "caution": "Some of these results are doubtful; see the notes after them.", "structure": {"cell": {"a": 5.973, "b": 7.636, "c": 11.802, "beta": 117.62}, "sites": [["Ba", "4e", 0.0358, -0.0024, 0.3036], ["Ba", "4e", 0.3156, 0.6533, 0.5742], ["Cr", "4e", 0.3367, 0.2184, 0.5803], ["O", "4e", 0.1476, 0.178, 0.1403], ["O", "4e", 0.2199, 0.1848, 0.9246], ["O", "4e", 0.2993, 0.5089, 0.0758], ["O", "4e", 0.3451, 0.7169, 0.3346]], "relaxed_in": "r²SCAN+U (U = 1 eV on Cr)", "starting_structure": "a guess, made by putting other elements into another crystal's structure, and relaxing or resizing it with learned potentials"}, "values": {"neel_temperature_K": null, "mean_field_temperature_K": null, "curie_weiss_temperature_K": -1.9, "model_keeps_the_order": false, "magnon_bandwidth_meV": null, "mean_spins_with_what_they_induce_μB": {"Cr": 2.0}, "chief_couplings": [{"pair": "Cr–Cr", "distance_Å": 4.69, "neighbours": 1, "spins": "opposed", "J_meV": -0.22}, {"pair": "Cr–Cr", "distance_Å": 4.88, "neighbours": 1, "spins": "opposed", "J_meV": -0.11}, {"pair": "Cr–Cr", "distance_Å": 5.21, "neighbours": 2, "spins": "opposed", "J_meV": -0.13}, {"pair": "Cr–Cr", "distance_Å": 5.42, "neighbours": 1, "spins": "opposed", "J_meV": 0.18}, {"pair": "Cr–Cr", "distance_Å": 5.58, "neighbours": 1, "spins": "opposed", "J_meV": -0.19}, {"pair": "Cr–Cr", "distance_Å": 5.92, "neighbours": 2, "spins": "parallel", "J_meV": -0.08}, {"pair": "Cr–Cr", "distance_Å": 5.97, "neighbours": 2, "spins": "parallel", "J_meV": 0.06}, {"pair": "Cr–Cr", "distance_Å": 6.17, "neighbours": 2, "spins": "parallel", "J_meV": 0.08}, {"pair": "Cr–Cr", "distance_Å": 7.64, "neighbours": 2, "spins": "parallel", "J_meV": -0.09}, {"pair": "Cr–Cr", "distance_Å": 7.86, "neighbours": 2, "spins": "opposed", "J_meV": 0.08}, {"pair": "Cr–Cr", "distance_Å": 7.9, "neighbours": 2, "spins": "opposed", "J_meV": 0.0}, {"pair": "Cr–Cr", "distance_Å": 9.27, "neighbours": 2, "spins": "parallel", "J_meV": 0.0}]}, "ground_state": {"method": "r²SCAN+U", "program": "dft", "energy_above_hull_meV_per_atom": 0, "magnetic_order": "antiferromagnetic", "kind_of_order_is_decided_in_this_method": false}, "notes_on_the_results": {"notes": ["Some of its fitted couplings may be false, so none of these values can be relied on.", "They are fitted to E = −Σ J e·e over pairs of unit vectors, so a positive J favours parallel spins. There are 12 couplings, out to 9.3 Å, which take in those of longer bonds. The fit has no separate term for one bond within that reach, at 8.00 Å, so its coupling is either missing or taken in by others. The fit misses the energies by 0.00 meV per spin, where those energies span 0.76 meV per spin. One of the orders lies 0.20 meV per spin below the calculated order.", "All of one atom's couplings add up to: Cr +0.34 meV. In such a sum each counts as positive where it favours this order. In the model, parallel spins lie 0.41 meV per spin above this order, with the structure held.", "Cooled in UppASD, the model ends in a spiral or canted state, 0.24 meV per spin below this order. That gain is 58.3% of the cooled state's energy. In that state the Cr–Cr pairs at 5.42 Å that are opposed in this order have a mean cosine of +0.97, and the Cr–Cr pairs at 5.92 Å that are parallel in this order have a mean cosine of −0.79.", "In a classical Monte Carlo (UppASD) the cooled state orders at 1.4 K, against 3.1 K in mean field. Since that state isn't the collinear order that was calculated, neither of its temperatures is given as a value.", "The fit has strong couplings of opposite signs at about 5.9 Å. They may stand in for a longer bond that it lacks, in which case its ordering temperature and magnons may be far off.", "The remaining notes are on the crystal's structure and ground state.", "The magnetic order is undecided, since the lowest states are too close to rank with confidence.", "The gap depends on the order: in r²SCAN+U and on the same k-points, another state, with a net moment of 1.0 μB per formula unit, has a gap that is 0.12 eV narrower."]}, "run_times": {"this_property": ["r²SCAN+U single point, 21 runs (spin-polarised): from 11 s (28 atoms, 24 k-points) to 27 s (56 atoms, 12 k-points) on 16 vCPUs (AMD EPYC), summing to 7.1 min.", "UppASD, classical Heisenberg Monte Carlo temperature scan with the model's ground state (4 spins and 40 couplings per cell, supercells of some thousands of spins): 26 s on 16 vCPUs (Intel Xeon).", "Together these used 2.0 vCPU-hours."]}}